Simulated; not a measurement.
{"formula": "SrZn2Si2", "space_group": "P2_1/m", "property": "orbital make-up of the electronic states", "method": {"name": "r²SCAN, with Löwdin's projections of the states", "program": "our DFT code", "known_error": "In our tests on 61 crystals, our DFT code and VASP agreed within 0.05 eV on a centre and 1 point on a share nine times in ten, but another choice of orbitals often changes a share by 10 to 60% of itself, and typically moves a centre by 0.1 eV, or by 0.3 for an early metal's d and 0.7 for a metal's p."}, "notes": ["Our DFT code projects the states on free atoms' orbitals, made orthogonal by Löwdin's method, and our own script averages over energy, so counts and shares are approximate.", "A shell's centre is the mean energy of the middle 80% of its filled states, over all its element's atoms, and its marks are the means around their 10% and 90% points. Its count includes its share of the bonds, so a formally empty shell has one too.", "In our tests against measurement (in arXiv:1505.05245 and arXiv:2007.11150), r²SCAN put the d states of Zn and Cd 1.6 to 3.2 eV too high.", "Energies are from the Fermi level, and states are counted down to −17 eV. A shell may have gaps between its marks, so its centre is a mean and needn't be a level. Weight in a distant band can pull a mark far out, and the centre too.", "Densities of states are of both spins, and are converged to about 5%, except beside narrow peaks and in dips. Those at the Fermi level are averaged over about 0.1 eV, so beside a steep edge they take in its tail.", "The rest of the states lies in shells that aren't named, such as most elements' outer s, or in no orbital, as between the atoms. Most metals' empty p shells aren't projected on, so their neighbours' counts and shares take in part of that weight.", "The empty d shell of Sr is projected on for the shares, and not for the counts.", "The d shell of Sr is wide enough to take in part of the neighbours' states, so its weight at the Fermi level can be too high."], "structure": {"cell": {"a": 4.239, "b": 4.277, "c": 10.514, "beta": 91.2}, "sites": [["Sr", "2e", 0.2382, 0.25, 0.2535], ["Zn", "2e", 0.2913, 0.25, 0.8676], ["Zn", "2e", 0.7469, 0.25, 0.5004], ["Si", "2e", 0.2533, 0.25, 0.6336], ["Si", "2e", 0.7977, 0.25, 1.0002]], "relaxed_in": "r²SCAN", "starting_structure": "a guess, made by putting other elements into another crystal's structure, and relaxing or resizing it with learned potentials"}, "values": {"filled_shells": {"Zn 3d": {"electrons_per_atom": 9.9, "centre_eV": -7.91, "lower_mark_eV": -8.3, "upper_mark_eV": -7.5}, "Si 3p": {"electrons_per_atom": 3.8, "centre_eV": -3.13, "lower_mark_eV": -7.1, "upper_mark_eV": -1.0}}, "states_at_the_fermi_level_per_eV_per_atom": 0.14, "mean_states_per_eV_per_atom_in_ranges_from_the_fermi_level": {"−1.5 to 0 eV": 0.27, "−0.3 to 0 eV": 0.16, "0 to 0.3 eV": 0.14, "0 to 1.5 eV": 0.27}, "shares_at_the_fermi_level_percent": {"Si 3p": 59, "Sr 4d": 16, "Zn 3d": 2, "the rest": 23}, "states_at_the_fermi_level_per_eV_per_atom_of_its_element": {"Sr 4d": 0.11, "Zn 3d": 0.008, "Si 3p": 0.21}}, "ground_state": {"method": "r²SCAN", "program": "our DFT code", "energy_above_hull_meV_per_atom": 41, "magnetic_order": "none"}, "notes_on_the_results": {"notes": ["Within 1.5 eV of the Fermi level the density of states, per eV and atom and averaged over about 0.1 eV, is highest (0.50) at +1.40 eV. Within 1.5 eV of the Fermi level it is lowest (0.12) at +0.15 eV.", "The remaining notes are on the crystal's structure and ground state.", "The crystal lies 41 meV per atom above another structure of this formula, one built by analogy with a form of SrZn₂Ge₂, in space group I4/mmm."]}, "run_times": {"this_property": ["Our DFT code, r²SCAN single point with density of states, 2 runs (10 atoms, 288 k-points, 1,680-point k-mesh for the density of states): 30 to 47 s each on 16 vCPUs.", "Of these, the runs added for the analysis of the shells (methods run: r²SCAN) used 8.0 vCPU-minutes.", "Of these, the runs added for the analysis of the Fermi level (methods run: r²SCAN) used 13 vCPU-minutes.", "A calculation may also rest on runs that weren't added for it."]}}